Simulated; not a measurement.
{"formula": "MgHgZn2Se4", "space_group": "I-42m", "property": "doping limits", "method": {"name": "r²SCAN+rVV10 supercells of the charged native defects, at one k-point, corrected for their size, and set against HSE06's band edges", "program": "VASP 6.6.1, with our DFT code for the band edges and the permittivity, and pydefect 0.10.1 for the correction", "known_error": "Where two crystals' limits differed by 0.75 eV or more, the one with the lower value had reached the higher measured carrier density in 26 of 26 p-type pairs, mostly against three oxides, and 36 of 47 n-type ones, and in wide gaps the limits can be too hopeful by 0.7 eV or more."}, "notes": ["A limit is the Fermi level at which the first of these native defects costs nothing, and says nothing of whether a dopant dissolves or is shallow.", "The remaining notes are on the crystal's structure and ground state.", "The gap in r²SCAN+rVV10 is typically 20 to 30% too narrow, by our tests.", "With spin–orbit coupling a gap in r²SCAN+rVV10 is usually too narrow, so it needn't be nearer the real one than the gap without."], "caution": "Some of these results are doubtful; see the notes after them.", "structure": {"cell": {"a": 5.789, "c": 11.845}, "sites": [["Mg", "2a", 0, 0, 0], ["Hg", "2b", 0, 0, 0.5], ["Zn", "4d", 0, 0.5, 0.25], ["Se", "8i", 0.2421, 0.2421, 0.1352]], "relaxed_in": "r²SCAN+rVV10", "starting_structure": "a calculated one from the Alexandria database"}, "values": {"host_band_gap_eV": 1.98, "p_type_limit_above_valence_band_eV": -0.02, "n_type_limit_below_conduction_band_eV": 0.12, "growth_for_these_limits": "the best for each doping"}, "ground_state": {"method": "r²SCAN+rVV10", "program": "our DFT code", "energy_above_hull_meV_per_atom": 29, "magnetic_order": "none"}, "notes_on_the_results": {"notes": ["The limits are from vacancies of Mg, Hg, Zn and Se; interstitial Mg, Hg, Zn and Se; the antisites Se on Mg, Se on Hg, Se on Zn, Mg on Se, Hg on Se and Zn on Se. Net charges are in brackets, with any spin. With its electrons paired, each is taken at its usual charges, or, if it has none, at growing charges of both signs, up to one that is too great for it, and beyond 4 only as far as its ions' full charges lead. Unpaired electrons are tried where one of those states has a level for them. A listed state needn't be the defect's stable one anywhere in the gap, and at a high charge may include carriers that the host traps beside it. The supercell has 48 atoms, and its images lie 10.9 Å apart. There, at one mean-value k-point, away from Γ, VASP relaxed 73 defect structures with PBEsol, and then, with r²SCAN+rVV10, each defect's best at each charge that it held. A relaxation stops, often at its first step in the second functional, once it is predicted to gain under 4 meV more in the first or 8 meV in the second, and that gain is counted. One that runs out of steps may have up to 50 meV left. The size correction (after Kumagai and Oba) uses a static permittivity of 10.7 to 10.8 by axis.", "Aligned by the mean electrostatic potential, HSE06's valence-band top lies 0.30 eV below r²SCAN+rVV10's, and its conduction-band bottom 0.23 eV above r²SCAN+rVV10's, whose gap is 1.44 eV with the supercell's settings. These values leave out spin–orbit coupling, which narrows the ground state's gap by 0.11 eV. The chemical potentials are bounded by the crystal's competing phases, calculated in our DFT code with r²SCAN+rVV10 at 0 K. Any lower form of its own formula is ignored. These energies put the crystal 29 meV per atom above its competing phases of other formulas, which is within the functional's error, so it is taken as level with them, which narrows the chemical potentials' range or fixes them.", "p-type limit: −0.02 eV, counted from the valence-band top into the gap, and so inside the band. Only with the Fermi level there would interstitial Mg (2+) cost nothing. By HSE06's edges that is too near the edge to tell whether p-type doping is hindered. This is with chemical potentials, counted from the elements at 0 K, of −2.88 eV for Mg, −0.44 eV for Hg, −1.59 eV for Zn and −0.07 eV for Se, in equilibrium with solid HgSe from the Materials Project, solid MgSe from the Materials Project, solid ZnSe from the Materials Project and solid MgSe₂ from the Materials Project.", "In that growth, with the Fermi level at the valence-band top, the formation energies, in the order in which the donors would pin it, are 0.04 eV for interstitial Mg (2+), 0.10 eV for interstitial Zn (2+), 0.57 eV for Se on Mg (2+), 0.70 eV for interstitial Hg (2+), 0.83 eV for Se on Zn (2+), 0.89 eV for Hg on Se (2+), 0.90 eV for Se on Hg (2+), 0.93 eV for the Se vacancy (2+), 2.45 eV for Zn on Se (4+), 2.84 eV for Mg on Se (4+), 0.90 eV for Se on Mg (+, spin 1/2), 2.84 eV for Mg on Se (3+, spin 1/2), 1.07 eV for Se on Hg (+, spin 1/2), 1.11 eV for Se on Zn (+, spin 1/2), 2.43 eV for Mg on Se (2+), 3.05 eV for Zn on Se (2+), 2.19 eV for Hg on Se (+, spin 1/2), 2.27 eV for interstitial Hg (+, spin 1/2), 3.66 eV for Zn on Se (+, spin 1/2) and 4.06 eV for Mg on Se (+, spin 1/2). Where a defect costs more at a greater charge, by these energies it never takes that charge with the Fermi level in the gap. Interstitial Mg (2+) has 4 Se at 2.48 to 2.52 Å.", "n-type limit: 0.12 eV, counted from the conduction-band bottom into the gap. With the Fermi level there, the Mg vacancy (2−) costs nothing. By HSE06's edges that is too near the edge to tell whether n-type doping is hindered. This is with chemical potentials, counted from the elements at 0 K, of −2.44 eV for Mg, 0.00 eV for Hg, −1.15 eV for Zn and −0.51 eV for Se, in equilibrium with elemental Hg, solid HgSe from the Materials Project, solid MgSe from the Materials Project and solid ZnSe from the Materials Project.", "In that growth, with the Fermi level at the conduction-band bottom, the formation energies, in the order in which the acceptors would pin it, are −0.24 eV for the Mg vacancy (2−), −0.10 eV for the Zn vacancy (2−), 0.06 eV for the Hg vacancy (2−), 1.86 eV for Se on Mg (2−), 1.18 eV for the Mg vacancy (−, spin 1/2), 2.42 eV for the Se vacancy (2−), 5.34 eV for Hg on Se (4−), 4.25 eV for Hg on Se (3−, spin 1/2), 1.42 eV for the Zn vacancy (−, spin 1/2), 2.91 eV for interstitial Se (2−), 1.54 eV for the Hg vacancy (−, spin 1/2), 6.77 eV for Zn on Se (4−), 3.46 eV for Hg on Se (2−), 8.04 eV for Mg on Se (4−), 2.28 eV for Se on Mg (−, spin 1/2), 6.86 eV for Mg on Se (3−, spin 1/2), 4.65 eV for Zn on Se (2−), 2.36 eV for the Se vacancy (−, spin 1/2), 2.68 eV for Hg on Se (−, spin 1/2), 5.66 eV for Mg on Se (2−), 2.97 eV for interstitial Se (−, spin 1/2), 4.08 eV for Zn on Se (−, spin 1/2) and 5.22 eV for Mg on Se (−, spin 1/2). Where a defect costs more at a greater charge, by these energies it never takes that charge with the Fermi level in the gap. For Se on Mg (4−) and a lower form of Mg on Se (4−) there is only a rough estimate from PBEsol, by which each would pin the Fermi level later. Around the Mg vacancy (2−), its 4 nearest Se (at first 2.55 Å away) move about 0.2 Å inwards.", "Se on Mg (4+), Se on Mg (3+), Se on Hg (4+), Se on Hg (3+), Se on Zn (4+), Se on Zn (3+), Hg on Se (4+) and Hg on Se (3+) are left out, since each doesn't hold that charge here, and takes electrons from the valence band or from distant atoms. Zn on Se (3−) is left out, since it doesn't hold that charge here, and gives electrons to the conduction band or to distant atoms. Whether a defect holds a charge was tested only in PBEsol or r²SCAN, so a state that is left out might be held with the Fermi level between r²SCAN's band edge and HSE06's. Both limits lie beyond r²SCAN's own band edges, so such a state could pin the Fermi level sooner. A hole or an electron in a wide orbital that is made of a band's own states is taken to move with that band's edge from r²SCAN to HSE06. The formation energies above include that change, which is 0.30 eV for the Mg vacancy (−, spin 1/2), 0.30 eV for the Hg vacancy (−, spin 1/2) and 0.30 eV for the Zn vacancy (−, spin 1/2)."]}, "run_times": {"this_property": ["Our DFT code, r²SCAN single point, 2 runs (8 atoms): 5 s (75 k-points) and 17 s (200 k-points) on 4 vCPUs (AMD EPYC).", "Our DFT code, r²SCAN single point with band energies, 2 runs (8 atoms, 75 k-points): 11 s (bands at 3 k-points) and 13 s (bands at 49 k-points) on 4 vCPUs (AMD EPYC).", "Our DFT code, HSE06 single point (8 atoms, 75 k-points): 39 s on 16 vCPUs (AMD EPYC).", "Our DFT code, r²SCAN single point with band energies (8 atoms, 5×5×5 k-mesh, bands at 4 k-points): 11 s on 4 vCPUs (AMD EPYC).", "Our DFT code, r²SCAN DFPT Γ-point phonons, permittivity and Born charges with their ground state (8 atoms, 147 k-points, further k-points of its own for the field's response): 54 s on 16 vCPUs (AMD EPYC).", "pydefect, finite-size charge corrections, 116 runs: 2 to 4 s each on 4 vCPUs (AMD EPYC), summing to 5.9 min.", "Its runs, timed or not, include those on the perfect crystal, and any on an element, but not those behind its hull of competing phases."]}}